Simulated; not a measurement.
{"formula": "C14H11N2O11Tb", "space_group": "P-1", "property": "band gap", "method": {"name": "HSE06, without phonons or spin–orbit coupling", "program": "our DFT code", "known_error": "In our tests on six semiconductors with 4f electrons in the core, HSE06's gap was narrower than the measured one, mostly an edge of absorption, by 0.35 eV on average and by up to 0.6."}, "notes": ["HSE06's band edges were sought on its k-mesh, at points where the ground state's bands lie at or near their edges, and where its own levels pointed to a narrower gap. So a place that symmetry doesn't fix is usually taken from those bands, and is only rough.", "Real 4f levels can lie within the gap, and absorb light below it.", "Coordinates of k are in the reciprocal axes of the conventional cell.", "The remaining notes are on the crystal's structure and ground state.", "Tb is calculated as trivalent, with its 4f electrons held in the core, so their moment and levels are left out. Its PAW file is pslibrary's, regenerated with an added f projector that was set by agreement with VASP."], "values": {"band_gap_eV": 3.85, "gap_type": "indirect", "valence_top_at": "zone-boundary point k = (0, 0.5, 0.5)", "conduction_bottom_at": "zone-boundary point k = (0, 0, 0.5)", "least_direct_gap_eV": 3.9, "least_direct_gap_at": "near k = (0.03, 0.16, −0.39)"}, "structure": {"cell": {"a": 9.142, "b": 9.069, "c": 9.148, "alpha": 88.06, "beta": 86.53, "gamma": 86.22}, "sites": [["N", "2i", 0.1234, 0.3664, 0.2717], ["N", "2i", 0.1681, 0.6239, 0.1499], ["H", "2i", 0.0231, 0.9398, 0.587], ["H", "2i", 0.1042, 0.0381, 0.8139], ["H", "2i", 0.1545, 0.9896, 0.0785], ["H", "2i", 0.2495, 0.8023, 0.6745], ["H", "2i", 0.3023, 0.1922, 0.9449], ["H", "2i", 0.3289, 0.4882, 0.4652], ["H", "2i", 0.395, 0.1205, 0.0624], ["H", "2i", 0.408, 0.1796, 0.6702], ["H", "2i", 0.3904, 0.8999, 0.4372], ["H", "2i", 0.3962, 0.6361, 0.4042], ["H", "2i", 0.5072, 0.8071, 0.5335], ["Tb", "2i", 0.369, 0.4167, 0.1494], ["C", "2i", 0.0015, 0.449, 0.2412], ["C", "2i", 0.0183, 0.8318, 0.6396], ["C", "2i", 0.026, 0.1325, 0.826], ["C", "2i", 0.0308, 0.6055, 0.2025], ["C", "2i", 0.0692, 0.271, 0.778], ["C", "2i", 0.115, 0.8836, 0.1146], ["C", "2i", 0.115, 0.2304, 0.3304], ["C", "2i", 0.1358, 0.6135, 0.7491], ["C", "2i", 0.1437, 0.7545, 0.6854], ["C", "2i", 0.2094, 0.7577, 0.1067], ["C", "2i", 0.2138, 0.2774, 0.6949], ["C", "2i", 0.259, 0.1504, 0.3658], ["C", "2i", 0.2717, 0.5462, 0.8163], ["C", "2i", 0.3637, 0.7646, 0.0403], ["O", "2i", 0.2325, 0.3627, 0.5905], ["O", "2i", 0.2544, 0.4535, 0.9204], ["O", "2i", 0.2541, 0.0296, 0.434], ["O", "2i", 0.3057, 0.1848, 0.0509], ["O", "2i", 0.3139, 0.1781, 0.7397], ["O", "2i", 0.3577, 0.5434, 0.3765], ["O", "2i", 0.3749, 0.2153, 0.3256], ["O", "2i", 0.3916, 0.5944, 0.7685], ["O", "2i", 0.3986, 0.8792, -0.0249], ["O", "2i", 0.4469, 0.6449, 0.0531], ["O", "2i", 0.4625, 0.8125, 0.4375]], "relaxed_in": "r²SCAN+rVV10", "starting_structure": "a measured one from the Crystallography Open Database"}, "ground_state": {"method": "r²SCAN+rVV10", "program": "our DFT code", "energy_above_hull_meV_per_atom": 160, "band_gap_eV": 3.02, "magnetic_order_without_4f_moments": "none"}, "notes_on_the_results": {"notes": ["The remaining notes are on the crystal's structure and ground state.", "Its volume ends 6% smaller than in the measured structure from which it began. The calculation leaves out thermal and zero-point expansion.", "Tb's filled 4f level can really lie above the anions' bands, and narrow the gap greatly. Tb₂O₃'s measured optical gap is 3.8 eV (quoted by Gillen et al., arXiv:1208.0503), while in our test HSE06 gave 5.1 with Tb's 4f shell frozen."]}, "run_times": {"this_property": ["Our DFT code, HSE06 single point with band energies (78 atoms, 8 k-points, bands at 6 k-points): 5.7 min on 32 vCPUs (Intel Xeon)."]}}